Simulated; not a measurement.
{"formula": "C16H8S3", "space_group": "Pmn2_1", "property": "electric field gradients and quadrupole couplings", "method": {"name": "r²SCAN+rVV10", "program": "dft", "known_error": "In our tests on 74 crystals, 83 quadrupole couplings of various elements lay typically 10% from the measured ones, and within 25% four times in five, though small ones can be far off."}, "notes": ["The gradients are for atoms at rest. Vzz is the tensor's principal value of largest size. A coupling is the size of eQVzz/h, for the isotope's tabulated quadrupole moment Q (Stone, IAEA, INDC(NDS)-0833, 2021). A site's number counts its element's sites in the structure's order.", "Our tests had no ²H. Where water or a CH₃, NH₃ or NH₄ group turns, a measured coupling is an average, and can be far smaller.", "The remaining notes are on the crystal's structure and ground state.", "In a crystal of molecules, the gap in r²SCAN+rVV10 was typically 35 to 45% narrower than by G₀W₀ in our tests."], "caution": "Some of these results are doubtful; see the notes after them.", "values": {"sites": {"C1": {"Vzz_1e21_V_per_m2": 1.86, "asymmetry": 0.35}, "C2": {"Vzz_1e21_V_per_m2": -2.49, "asymmetry": 0.01}, "C3": {"Vzz_1e21_V_per_m2": 2.2, "asymmetry": 0.12}, "C4": {"Vzz_1e21_V_per_m2": 2.0, "asymmetry": 0.06}, "C5": {"Vzz_1e21_V_per_m2": -2.33, "asymmetry": 0.16}, "C6": {"Vzz_1e21_V_per_m2": 2.15, "asymmetry": 0.33}, "C7": {"Vzz_1e21_V_per_m2": 1.94, "asymmetry": 0.19}, "C8": {"Vzz_1e21_V_per_m2": -2.41, "asymmetry": 0.15}, "H1": {"Vzz_1e21_V_per_m2": 2.87, "asymmetry": 0.08, "isotope": "2H", "quadrupole_coupling_size_MHz": 0.198, "highest_NQR_line_MHz": 0.153}, "H2": {"Vzz_1e21_V_per_m2": 2.88, "asymmetry": 0.08, "isotope": "2H", "quadrupole_coupling_size_MHz": 0.199, "highest_NQR_line_MHz": 0.153}, "H3": {"Vzz_1e21_V_per_m2": 2.95, "asymmetry": 0.06, "isotope": "2H", "quadrupole_coupling_size_MHz": 0.204, "highest_NQR_line_MHz": 0.156}, "H4": {"Vzz_1e21_V_per_m2": 2.91, "asymmetry": 0.07, "isotope": "2H", "quadrupole_coupling_size_MHz": 0.201, "highest_NQR_line_MHz": 0.154}, "S1": {"Vzz_1e21_V_per_m2": -19.4, "asymmetry": 0.94, "Vzz_axis": "at 90° to its shortest bond (to C)", "isotope": "33S", "quadrupole_coupling_size_MHz": 32.5, "highest_NQR_line_MHz": 18.5}, "S2": {"Vzz_1e21_V_per_m2": 17.6, "asymmetry": 0.81, "Vzz_axis": "at 45° to its shortest bond (to C)", "isotope": "33S", "quadrupole_coupling_size_MHz": 29.5, "highest_NQR_line_MHz": 16.3}}}, "structure": {"cell": {"a": 25.529, "b": 6.027, "c": 3.849}, "sites": [["C", "4b", 0.0283, 0.2242, 0], ["C", "4b", 0.0491, 0.0247, 0.1407], ["C", "4b", 0.0624, 0.3853, 0.8718], ["C", "4b", 0.1021, 0.98, 0.1508], ["C", "4b", 0.1157, 0.3412, 0.8817], ["C", "4b", 0.1363, 0.1394, 0.0157], ["C", "4b", 0.192, 0.1295, 0.9828], ["C", "4b", 0.2125, 0.3139, 0.8327], ["H", "4b", 0.0473, 0.5382, 0.7621], ["H", "4b", 0.1172, 0.8256, 0.2553], ["H", "4b", 0.2155, -0.0103, 0.0662], ["H", "4b", 0.2531, 0.349, 0.7739], ["S", "2a", 0, 0.8444, 0.2809], ["S", "4b", 0.1658, 0.5101, 0.7282]], "relaxed_in": "r²SCAN+rVV10", "starting_structure": "a measured one from the Crystallography Open Database"}, "ground_state": {"method": "r²SCAN+rVV10", "program": "dft", "energy_above_hull_meV_per_atom": 166, "magnetic_order": "none"}, "notes_on_the_results": {"notes": ["By Löwdin's projections, S1's p orbital along the axis of Vzz holds 1.73 electrons, and the two across it 1.16 each on average; S2's p orbital along the axis of Vzz holds 0.96 electrons, and the two across it 1.53 each on average. These counts move charge from anions to cations, so they compare only between sites with like neighbours, and to about 0.03 electron. In our tests such counts followed large changes of a gradient, but not always those of about 10%.", "Where the asymmetry is near 1, Vzz's sign and axis say little."]}, "run_times": {"this_property": ["r²SCAN+rVV10 single point with electric field gradients (54 atoms, 60 k-points): 19 s on 16 vCPUs (AMD EPYC).", "r²SCAN+rVV10 single point (54 atoms, 60 k-points): 50 s on 16 vCPUs (Intel Xeon).", "Together these used 18 vCPU-minutes."]}}